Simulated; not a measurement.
{"formula": "Sc3Ir7B2", "space_group": "Cmmm", "property": "electric field gradients and quadrupole couplings", "method": {"name": "r²SCAN", "program": "dft", "known_error": "These runs use's own PAW data, which differ from the ground state's."}, "notes": ["The gradients are for atoms at rest. Vzz is the tensor's principal value of largest size. A coupling is the size of eQVzz/h, for the isotope's tabulated quadrupole moment Q (Stone, IAEA, INDC(NDS)-0833, 2021). A site's number counts its element's sites in the structure's order.", "Spin–orbit coupling is left out, which can move the gradients at and beside Ir. In our tests it moved some heavy elements' by next to nothing, and Bi's in Bi₂Se₃ by over half."], "caution": "Some of these results are doubtful; see the notes after them.", "structure": {"cell": {"a": 4.086, "b": 20.617, "c": 4.102}, "sites": [["Sc", "2a", 0, 0, 0], ["Sc", "4i", 0, 0.1917, 0], ["Ir", "2c", 0.5, 0, 0.5], ["Ir", "4i", 0, 0.4068, 0], ["Ir", "4j", 0, 0.0966, 0.5], ["Ir", "4j", 0, 0.2934, 0.5], ["B", "4j", 0, 0.3913, 0.5]], "relaxed_in": "r²SCAN", "starting_structure": "a calculated one from the Alexandria database"}, "values": {"sites": {"Sc1": {"Vzz_1e21_V_per_m2": 0.48, "asymmetry": 0.09, "isotope": "45Sc", "quadrupole_coupling_size_MHz": 2.55, "highest_NQR_line_MHz": 0.546}, "Sc2": {"Vzz_1e21_V_per_m2": -1.67, "asymmetry": 0.9, "isotope": "45Sc", "quadrupole_coupling_size_MHz": 8.88, "highest_NQR_line_MHz": 1.74}, "Ir1": {"Vzz_1e21_V_per_m2": -0.8, "asymmetry": 0.51, "Vzz_axis": "along b (towards a neighbouring B)", "isotope": "191Ir", "quadrupole_coupling_size_MHz": 15.8, "highest_NQR_line_MHz": 8.24}, "Ir2": {"Vzz_1e21_V_per_m2": -16.1, "asymmetry": 0.04, "Vzz_axis": "along c (towards a neighbouring B)", "isotope": "191Ir", "quadrupole_coupling_size_MHz": 317, "highest_NQR_line_MHz": 159}, "Ir3": {"Vzz_1e21_V_per_m2": -14.1, "asymmetry": 0.04, "Vzz_axis": "along a (towards a neighbouring B)", "isotope": "191Ir", "quadrupole_coupling_size_MHz": 279, "highest_NQR_line_MHz": 139}, "Ir4": {"Vzz_1e21_V_per_m2": -5.13, "asymmetry": 0.39, "Vzz_axis": "along b (towards a neighbouring B)", "isotope": "191Ir", "quadrupole_coupling_size_MHz": 101, "highest_NQR_line_MHz": 51.8}, "B": {"Vzz_1e21_V_per_m2": 0.12, "asymmetry": 0.2, "isotope": "11B", "quadrupole_coupling_size_MHz": 0.113, "highest_NQR_line_MHz": 0.057}}}, "ground_state": {"method": "r²SCAN", "program": "dft", "energy_above_hull_meV_per_atom": 107, "magnetic_order": "none"}, "notes_on_the_results": {"notes": ["By Löwdin's projections in the DFT code, Ir2's d orbitals hold 7.98 electrons, and dxy + dx²−y² − (dxz + dyz)/2 − dz² is +0.37, with z along the axis of Vzz; Ir3's d orbitals hold 7.96 electrons, and dxy + dx²−y² − (dxz + dyz)/2 − dz² is +0.37, with z along the axis of Vzz; Ir4's d orbitals hold 8.04 electrons, and dxy + dx²−y² − (dxz + dyz)/2 − dz² is +0.27, with z along the axis of Vzz. These counts move charge from anions to cations, so they compare only between sites with like neighbours, and to about 0.03 electron. A positive imbalance makes Vzz more positive, but uneven p orbitals, which aren't counted, often outweigh it.", "The gradient at Ir1, Ir2, Ir3 and Ir4 is less sure than the known error says.", "At Sc1, Sc2 and B, a coarser mesh of k-points may change the gradient by up to a quarter, or by 0.04 × 10²¹ V/m² where it is small.", "Where the asymmetry is near 1, Vzz's sign and axis say little."]}, "run_times": {"this_property": ["r²SCAN single point with electric field gradients (12 atoms, 1,404 k-points): 2.6 min on 4 vCPUs (Intel Xeon).", "r²SCAN single point with electric field gradients on a coarser k-mesh as a check (12 atoms, 560 k-points): 37 s on 4 vCPUs (Intel Xeon).", "r²SCAN single point (12 atoms, 560 k-points): 18 s on 16 vCPUs (Intel Xeon).", "Together these used 18 vCPU-minutes."]}}